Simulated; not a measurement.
{"formula": "Zr3Co8Au", "space_group": "P3m1", "property": "plasma frequency and Fermi velocity", "method": {"name": "r²SCAN", "program": "The DFT code and BoltzTraP2 26.3.1", "known_error": "In our tests on 28 metals, its plasma frequencies missed the measured ones by 13% in the median and were mostly too high, most of all in the magnets Fe and FeSn, at 1.7 and 2.6 times the measured."}, "notes": ["BoltzTraP2 interpolated the bands from 1102 irreducible k-points. The sums over the Fermi surface are at 300 K, without spin–orbit coupling. The plasma frequency is Drude's, unscreened. All electrons are taken to have one mean free path λ, which isn't calculated. Correlations that make electrons heavier are left out.", "These are the figures of the magnetic order that is given, and can change much with that order.", "The remaining notes are on the crystal's structure and ground state.", "r²SCAN puts the magnetic metals Cr, Fe and Co too low in energy beside many of their compounds, so one that has been made can seem unstable, most of all where that element is among its competing phases.", "r²SCAN can give a metal moments that are too large, or that the real one lacks, and can choose the wrong order."], "caution": "The crystal's structure or ground state is in some doubt; see the notes after the results.", "structure": {"cell": {"a": 4.862, "c": 8.037}, "sites": [["Zr", "1a", 0, 0, 0], ["Zr", "1a", 0, 0, 0.3851], ["Zr", "1b", "1/3", "2/3", 0.535], ["Co", "1c", "2/3", "1/3", 0.4478], ["Co", "1c", "2/3", "1/3", 0.9555], ["Co", "3d", 0.4979, 0.5021, 0.2018], ["Co", "3d", 0.8303, 0.1697, 0.6991], ["Au", "1b", "1/3", "2/3", 0.8949]], "relaxed_in": "r²SCAN", "starting_structure": "a calculated one from the Alexandria database"}, "values": {"plasma_frequency_eV": 2.41, "rms_fermi_velocity_1e5_m_per_s": 1.66, "resistivity_times_mean_free_path_1e-16_ohm_m2": 16.7, "lowest_plasma_frequency_eV": 2.39, "highest_plasma_frequency_eV": 2.42, "resistivity_times_mean_free_path_along_best_axis_1e-16_ohm_m2": 16.3, "resistivity_times_mean_free_path_along_worst_axis_1e-16_ohm_m2": 17.5, "spin_polarisation_of_current_percent": 31}, "ground_state": {"method": "r²SCAN", "program": "dft", "energy_above_hull_meV_per_atom": 52, "magnetic_order": "ferromagnetic", "kind_of_order_is_decided_in_this_method": false}, "notes_on_the_results": {"notes": ["The plasma frequency is 2.42 eV in the ab plane and 2.39 along c, with a root mean square of 2.41.", "The resistivity times λ is 16.3 × 10⁻¹⁶ Ω m² in the ab plane and 17.5 along c, with a harmonic mean of 16.7.", "The mean plasma frequency is 1.95 eV for the majority spin and 1.41 eV for the minority spin, which add in squares. In these sums the two spins have 0.30 and 0.80 states per eV and atom, with root-mean-square velocities of 2.57 and 1.14 × 10⁵ m/s. With one relaxation time, the current's spin polarisation is 31%, in favour of the majority spin.", "The remaining notes are on the crystal's structure and ground state.", "The magnetic order is undecided, since the lowest states are too close to rank with confidence."]}, "run_times": {"this_property": ["r²SCAN single point with band energies, 9 runs (12 atoms, 600 k-points, spin-polarised): from 29 s (bands at 54 k-points) to 85 s (bands at 320 k-points) on 16 vCPUs (AMD EPYC), summing to 9.7 min.", "BoltzTraP2, band interpolation and Boltzmann transport, 4 runs (12 atoms, 19 bands): from 6 s (54 irreducible k-points) to 11 s (1,102 irreducible k-points) on 4 vCPUs (AMD EPYC), summing to 30 s.", "Together these used 2.6 vCPU-hours."]}}